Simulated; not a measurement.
{"material": "P4/mmm Sr₂Nb₅O₉(001) on Pm-3m FeRh(100)", "family": "joints between two conductors", "design": {"substrate": "FeRh", "film": "Sr2Nb5O9", "fit": 1}, "method": "One abrupt interface between two stoichiometric slabs in vacuum, at 0 K, with the film strained to the substrate. Indices are on the axes of each space group's standard setting. Each crystal was relaxed beforehand in r²SCAN+rVV10 in VASP. The learned potential PET-MAD ranked its faces and endings, and with D3 chose the arrangement, and but for magnetic metals and some other magnets set the film's thinning and inner displacements and each slab's far face, which DFT holds as they are. r²SCAN+rVV10 in our DFT code (PAW, 480 eV, dipole correction) relaxed up to 6 Å on each side of the interface, and the same atoms of each slab alone, for up to three pairs of endings. The values are those of the pair with the highest work of separation less the cost of its two cuts, which is the potential's less what the bare slabs gain in DFT.", "check_against_measurements": {"summary": "The works were compared with published values for 30 pairs. The 6 pairs of solid elements, whose values rest on estimated surface energies, were 0.27 J/m² off (root mean square), but the 24 of a metal on a carbide, nitride or boride, mostly measured as liquid drops and then raised by 28% (the median by which the solid metals' calculated surface energies exceed their liquids' measured surface tensions), were 1.3 J/m² too high on average, and their differences hardly beat predicting none (1.15 against 1.26 J/m²). The work functions of 41 faces, nearly all of elements, were 0.31 eV off, and 0.11 eV too low on average. Works between other compounds, and the distance, are unchecked. About a fifth of the library was added after this comparison: most of its magnets, ordered alloys and semimetals, every crystal of over 24 atoms, and those with Pr, Nd or a noble gas.", "properties": {"work of separation": {"bar": "missed, with an error in a change of 1.18 J/m², against a bar of 0.45 and 1.44 for predicting no change", "least_change_taken_as_resolved": "1.45 J/m²"}, "contact potential": {"bar": "missed, with an error in a change of 0.41 eV, against a bar of 0.30 and 0.82 for predicting no change", "least_change_taken_as_resolved": "0.45 eV"}}}, "warnings": ["r²SCAN often makes a magnetic metal's moments too large, as it may FeRh's.", "Nothing tests how far the two crystals would react in time, or whether this interface could be grown. Other faces, endings or oxygen contents can give very different values."], "substrate": {"formula": "FeRh", "space_group": "Pm-3m", "lattice_lengths_A": [2.984, 2.984, 2.984], "face": "(100)", "cells_in_the_ending": 1, "outer_planes_before_relaxing": "Fe, Rh at 1.5 Å, Fe at 3.0 Å", "on_the_relaxed_bare_face": "each element's outermost atom lies at a depth of 0.0 Å for Fe and 1.4 Å for Rh", "bare_work_function_eV": 3.65}, "film": {"formula": "Sr2Nb5O9", "space_group": "P4/mmm", "lattice_lengths_A": [4.14, 4.14, 12.001], "face": "(001)", "cells_in_the_ending": 1, "outer_planes_before_relaxing": "NbO₂, Nb₂O at 2.1 Å", "on_the_relaxed_bare_face": "each element's outermost atom lies at a depth of 0.0 Å for O, 0.1 Å for Nb and 5.8 Å for Sr", "note": "The lattice lengths are the unstrained crystal's, and the bare levels the strained film's.", "bare_work_function_eV": 3.14}, "fit": "1 cell of Sr₂Nb₅O₉(001) on 2 of FeRh(100), with [010] along [011], in 17.8 Å² and 32 atoms; the film is strained by +1.9% and +1.9% in the plane and −1.0% along its normal", "values": {"work_of_separation_J_per_m2": 2.57, "shortest_distance_across_A": 1.99, "contact_potential_eV": -0.51}, "standard_errors": {}, "definitions": {"work_of_separation_J_per_m2": "The energy to part the interface into two relaxed slabs, with the film still strained.", "shortest_distance_across_A": "The shortest distance between an atom of the substrate and one of the film.", "contact_potential_eV": "The film's work function less the substrate's, on the bare faces that join."}, "search": ["the learned potential PET-MAD, with D3's dispersion, relaxed 32 placings of 4 pairs of endings, and has a work of separation of 4.66 J/m² for this one", "FeRh ends, before relaxing and in one cell of its face, in Fe, Rh at 1.5 Å, Fe at 3.0 Å", "Sr₂Nb₅O₉ ends, before relaxing and in one cell of its face, in NbO₂, Nb₂O at 2.1 Å", "the potential has no spin, and was given V in place of Fe", "in the search, magnetic FeRh kept its bulk's structure throughout"], "other_endings": [], "bonding": "shortest distance across 1.99 Å (O–Fe, the film's atom first); contacts within 1.17 times their covalent radii and 0.7 Å of both atoms' shortest: O–Fe 11.2 per nm² at 1.99 Å, Nb–Rh 5.6 per nm² at 3.27 Å", "magnetism": ["bulk FeRh is ferromagnetic, with 3.4 µB on Fe and 1.1 µB on Rh and 4.4 µB for each formula unit, which came lowest from 4 collinear starts in VASP's r²SCAN before it was relaxed, by 55 meV for each magnetic atom; longer and non-collinear orders weren't tried, and the real crystal's may differ", "in our DFT code's spheres, which differ from VASP's, its magnetic atoms nearest the interface have 3.1 µB on Fe, against 3.3 µB on Fe at the bare face; inside the slab they have 3.4 µB on Fe", "with spins started as in the bulk, the joined cell has 35.8 µB, and its parts 35.9"], "moments_of_the_structures_atoms_bohr_magnetons": [1.2, 3.46, 1.14, 3.45, 1.13, 3.45, 1.07, 3.11, 1.2, 3.46, 1.13, 3.45, 1.13, 3.45, 1.1, 3.11, 0.0, -0.0, 0.03, 0.0, 0.0, -0.0, 0.0, -0.0, -0.0, 0.01, 0.02, 0.02, -0.01, -0.19, 0.04, 0.04], "structure": {"cell_A": [[2.984, 2.984, 0.0], [-2.984, 2.984, 0.0], [0.0, 0.0, 35.84]], "symbols": "Rh Fe Rh Fe Rh Fe Rh Fe Rh Fe Rh Fe Rh Fe Rh Fe Sr O Nb O O O Sr O O Nb Nb Nb O Nb O O", "substrate_atoms": 16, "positions_from_the_learned_potential_A": [[1.49, 1.49, 6.76], [0.0, 0.0, 8.25], [1.49, 1.49, 9.74], [0.0, 0.0, 11.24], [1.49, 1.49, 12.73], [0.0, 0.0, 14.22], [1.49, 1.49, 15.71], [0.0, 0.0, 17.21], [-1.49, 1.49, 6.76], [0.0, 2.98, 8.25], [-1.49, 1.49, 9.74], [0.0, 2.98, 11.24], [-1.49, 1.49, 12.73], [0.0, 2.98, 14.22], [-1.49, 1.49, 15.71], [0.0, 2.98, 17.21], [-1.29, 1.63, 28.72], [1.33, 1.38, 29.08], [-1.41, 4.53, 27.17], [0.09, 3.07, 27.17], [-2.95, 2.99, 27.15], [1.45, 1.47, 25.23], [-1.46, 1.51, 24.98], [0.0, 2.99, 23.33], [-0.0, 5.96, 23.33], [-1.49, 4.47, 23.13], [0.01, 2.98, 21.2], [0.0, 0.0, 21.2], [1.49, 4.48, 21.17], [-1.49, 4.48, 18.91], [-0.0, 2.98, 19.13], [2.98, 2.99, 19.13]], "relaxed_positions_A": [[1.49, 1.49, 6.76], [0.0, 0.0, 8.25], [1.49, 1.49, 9.74], [0.0, 0.0, 11.24], [1.49, 1.49, 12.76], [-0.0, -0.0, 14.24], [1.49, 1.49, 15.76], [0.0, -0.01, 17.2], [-1.49, 1.49, 6.76], [0.0, 2.98, 8.25], [-1.49, 1.49, 9.74], [0.0, 2.98, 11.24], [-1.49, 1.49, 12.75], [-0.0, 2.98, 14.24], [-1.49, 1.49, 15.73], [0.0, 2.99, 17.2], [-1.29, 1.63, 28.78], [1.33, 1.39, 29.14], [-1.4, 4.54, 27.23], [0.09, 3.08, 27.23], [-2.95, 2.99, 27.21], [1.45, 1.48, 25.29], [-1.45, 1.51, 25.04], [-0.0, 2.99, 23.39], [-0.0, 5.97, 23.39], [-1.5, 4.47, 23.19], [-0.0, 2.98, 21.25], [0.0, 0.0, 21.25], [1.49, 4.48, 21.24], [-1.5, 4.48, 19.03], [-0.0, 2.98, 19.19], [2.98, 2.98, 19.19]], "largest_force_eV_per_A": 0.06}, "notes_on_the_results": {"warnings": ["Real FeRh is ferromagnetic only above about 370 K, and an antiferromagnet below that (Barton et al., Sci. Rep. 7, 44397)."]}, "run_times": ["structure search with the learned potential PET-MAD and D3 (32 atoms): 127 s on 16 vCPUs (AMD EPYC).", "r²SCAN+rVV10 relaxation of a slab in our DFT code (32 atoms): 1,881 s on 16 vCPUs (Intel Xeon).", "r²SCAN+rVV10 single point of a slab in our DFT code, 3 runs (16 to 32 atoms): 20 to 181 s each on 16 vCPUs (AMD EPYC).", "r²SCAN+rVV10 relaxation of a slab in our DFT code, 2 runs (16 atoms): 53 to 224 s each on 16 vCPUs (AMD EPYC, Intel Xeon)."]}